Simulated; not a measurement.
{"formula": "LiBaCeSe3", "space_group": "Cmcm", "property": "magnetic ground state among collinear orders", "method": {"name": "r²SCAN+rVV10", "program": "dft", "known_error": "On compounds of Ce, Yb and the actinides in our tests, it told rightly whether a magnet has a net moment or is an antiferromagnet in 29 of 41, and gave moments to 30 of 43 that have no magnetic order. Its competing phases and elements may have used any of our builds. Put on one zero, their energies agreed within 0.13 meV per atom in nine of ten, but about one magnetic run in fifty ended in another state."}, "notes": ["The moments are spins alone, and a site's is that within a sphere whose radius is about 0.4 of its atom's shortest bond.", "r²SCAN leaves the 4f electron of trivalent Ce at the Fermi level, which can make an insulator a metal. A partly filled 4f shell has several states in r²SCAN, and a calculation can end in one that is up to 0.1 eV per atom above the lowest.", "Beside the open 4f shell of trivalent Ce, Eu or Yb, the gap in r²SCAN+rVV10 usually opens at the 4f levels, and was 4 to 8 times too narrow in our tests on five oxides.", "The moment on Ce is the spin alone, without the orbital moment, which opposes the spin and is usually larger."], "caution": "Some of these results are doubtful; see the notes after them.", "structure": {"cell": {"a": 4.349, "b": 13.936, "c": 11.073}, "sites": [["Li", "4c", 0, 0.4715, 0.25], ["Ba", "4c", 0, 0.7472, 0.25], ["Ce", "4a", 0, 0, 0], ["Se", "4c", 0, 0.0716, 0.25], ["Se", "8f", 0, 0.3636, 0.067]], "relaxed_in": "r²SCAN+rVV10", "starting_structure": "a calculated one from the Open Quantum Materials Database"}, "values": {"magnetic_order": "antiferromagnetic", "kind_of_order_is_decided_in_this_method": false, "net_moment_μB_per_formula_unit": 0.0, "site_moments_μB": {"Ce": [1.01, -1.01]}, "list_of_orders": [{"order": "spins opposed in all of the Ce–Ce pairs at 4.35 Å, all at 5.54 Å and half at 7.30 Å", "energy_meV_per_magnetic_atom": -0.6}, {"order": "the ground state's order (spins opposed in none of the Ce–Ce pairs at 4.35 Å, all at 5.54 Å and none at 7.30 Å)", "energy_meV_per_magnetic_atom": -0.4}, {"order": "spins opposed in none of the Ce–Ce pairs at 4.35 Å, all at 5.54 Å and all at 7.30 Å", "energy_meV_per_magnetic_atom": -0.4}, {"order": "spins opposed in all of the Ce–Ce pairs at 4.35 Å, half at 5.54 Å and half at 7.30 Å", "energy_meV_per_magnetic_atom": -0.4}, {"order": "parallel spins", "energy_meV_per_magnetic_atom": 0}]}, "ground_state": {"method": "r²SCAN+rVV10", "program": "dft", "energy_above_hull_meV_per_atom": 0}, "notes_on_the_results": {"notes": ["By their coarse meshes of k-points, the list's energies can be several meV off.", "The lowest orders that were compared lie within 1 meV per magnetic atom of each other, so in this method the crystal would order only below about 10 K, if at all, unless other pairs of spins couple more strongly.", "The magnetic order is undecided, since the lowest states are too close to rank with confidence. One of them has a net moment of 1.0 μB per formula unit, and the values are for another. Spins are parallel out to 4.35 Å, and opposed in all of the Ce–Ce pairs at 5.54 Å and in all at 7.04 Å. The spins form alternating (001) layers, 5.5 Å apart. The pairs that Se bridges at over 140° are Ce–Se–Ce at 5.54 Å (140°), all opposed.", "This is the lowest state found from ten collinear starts. The list's distances and energies, per Ce, are from rougher runs with fewer k-points, on the structure relaxed from parallel spins. With the full k-points, and relaxed only where that promised a gain, this state lies 0.5 meV per Ce below parallel spins. Relaxing this order promised next to no gain, so its structure is the one to which the parallel start relaxed. The order that is lowest in the list has no final run to set against this one, so the pattern of the opposed spins is in doubt. The gap depends on the order: in r²SCAN+rVV10 and on the same k-points, another state, with a net moment of 1.0 μB per formula unit, has a gap that is 0.06 eV narrower. The list leaves out further states, from −0.2 up."]}}